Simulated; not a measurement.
{"formula": "Fe2Se3S", "space_group": "Pm", "property": "Mössbauer parameters", "of": {"nucleus": "57Fe"}, "method": {"name": "r²SCAN", "program": "dft", "known_error": "In our tests its isomer shifts missed 37 measured ones by 0.07 mm/s on average, and its splittings were typically a quarter off, but far more in FeSi, FeP and FeSe and where d orbitals are nearly degenerate."}, "notes": ["The parameters are for atoms at rest. Velocities are for the γ ray of 14.41 keV. The splitting has the sign of eQVzz, for the excited level's tabulated quadrupole moment Q of +160 mb (Stone, IAEA, INDC(NDS)-0833, 2021). A site's number counts its element's sites in the structure's order.", "The isomer shift is against α-iron, at room temperature, from the density at the nucleus by a straight line that is fitted to the measured shifts of 37 sites."], "values": {"sites": {"Fe1": {"isomer_shift_mm_per_s": 0.36, "quadrupole_splitting_mm_per_s": 0.48, "Vzz_1e21_V_per_m2": 2.81, "asymmetry": 0.46, "Vzz_axis": "at 65° to its shortest bond (to S)"}, "Fe2": {"isomer_shift_mm_per_s": 0.34, "quadrupole_splitting_mm_per_s": -0.58, "Vzz_1e21_V_per_m2": -3.4, "asymmetry": 0.32, "Vzz_axis": "along b"}}, "mean_isomer_shift_mm_per_s": 0.35}, "structure": {"cell": {"a": 4.704, "b": 3.534, "c": 5.674, "beta": 91.01}, "sites": [["Fe", "1a", 0, 0, 0], ["Fe", "1b", 0.4848, 0.5, 0.4875], ["Se", "1a", 0.2013, 0, 0.6242], ["Se", "1a", 0.7759, 0, 0.3632], ["Se", "1b", 0.6998, 0.5, 0.869], ["S", "1b", 0.2789, 0.5, 0.1254]], "relaxed_in": "r²SCAN", "starting_structure": "a calculated one from the Open Quantum Materials Database"}, "ground_state": {"method": "r²SCAN", "program": "dft", "energy_above_hull_meV_per_atom": 38, "magnetic_order": "none"}, "notes_on_the_results": {"notes": ["By Löwdin's projections, Fe1's d orbitals hold 6.98 electrons, and dxy + dx²−y² − (dxz + dyz)/2 − dz² is +0.08, with z along the axis of Vzz; Fe2's d orbitals hold 7.00 electrons, and dxy + dx²−y² − (dxz + dyz)/2 − dz² is −0.10, with z along the axis of Vzz. These counts move charge from anions to cations, so they compare only between sites with like neighbours, and to about 0.03 electron. A positive imbalance makes Vzz more positive, but uneven p orbitals, which aren't counted, often outweigh it.", "The remaining notes are on the crystal's structure and ground state.", "At its size, the gap in r²SCAN is typically 20 to 40% too narrow, by our tests, and can be under half the real one."]}, "run_times": {"this_property": ["r²SCAN single point with electric field gradients (6 atoms, 400 k-points): 22 s on 4 vCPUs (AMD EPYC).", "r²SCAN single point (6 atoms, 400 k-points): 27 s on 4 vCPUs (AMD EPYC).", "Together these used 3.3 vCPU-minutes."]}}